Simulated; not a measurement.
{"formula": "SrPd8Cu4", "space_group": "I4/mmm", "property": "electric field gradients and quadrupole couplings", "method": {"name": "r²SCAN", "program": "our DFT code", "known_error": "In our tests on 74 crystals, 83 quadrupole couplings of various elements lay typically 10% from the measured ones, and within 25% four times in five, though small ones can be far off."}, "notes": ["The gradients are for atoms at rest. Vzz is the tensor's principal value of largest size. A coupling is the size of eQVzz/h, for the isotope's tabulated quadrupole moment Q (Stone, IAEA, INDC(NDS)-0833, 2021). A site's number counts its element's sites in the structure's order."], "caution": "Some of these results are doubtful; see the notes after them.", "structure": {"cell": {"a": 8.937, "c": 4.966}, "sites": [["Sr", "2a", 0, 0, 0], ["Pd", "8i", 0.3513, 0, 0], ["Pd", "8j", 0.2777, 0.5, 0], ["Cu", "8f", 0.25, 0.25, 0.25]], "relaxed_in": "r²SCAN", "starting_structure": "a calculated one from the Alexandria database"}, "values": {"sites": {"Sr": {"Vzz_1e21_V_per_m2": null}, "Pd1": {"Vzz_1e21_V_per_m2": 1.49, "asymmetry": 0.49, "isotope": "105Pd", "quadrupole_coupling_size_MHz": 23.8, "highest_NQR_line_MHz": 6.83}, "Pd2": {"Vzz_1e21_V_per_m2": -2.69, "asymmetry": 0.81, "isotope": "105Pd", "quadrupole_coupling_size_MHz": 42.9, "highest_NQR_line_MHz": 11.7}, "Cu": {"Vzz_1e21_V_per_m2": 2.06, "asymmetry": 0.29, "Vzz_axis": "at 47° to its shortest bond (to Cu)", "isotope": "63Cu", "quadrupole_coupling_size_MHz": 10.9, "highest_NQR_line_MHz": 5.55}}}, "ground_state": {"method": "r²SCAN", "program": "our DFT code", "energy_above_hull_meV_per_atom": 15, "magnetic_order": "none"}, "notes_on_the_results": {"notes": ["In 10²¹ V/m², Vzz comes out as −0.09 (asymmetry 0.00) at Sr. That isn't given as a value, since it changes much with the k-points.", "By Löwdin's projections, Cu's d orbitals hold 9.77 electrons, and dxy + dx²−y² − (dxz + dyz)/2 − dz² is −0.02, with z along the axis of Vzz. These counts move charge from anions to cations, so they compare only between sites with like neighbours, and to about 0.03 electron. A positive imbalance makes Vzz more positive, but uneven p orbitals, which aren't counted, often outweigh it.", "The gradient at Pd1 and Pd2 is what is left of large parts that cancel. In our repeats of gradients over 0.3 × 10²¹ V/m² that passed our other checks, our DFT code's and VASP's sizes differed by over a quarter at 3 of 36 sites of Pd and 12 of 55 of Pt.", "At Pd1 and Pd2, a coarser mesh of k-points may change the gradient by up to a quarter, or by 0.04 × 10²¹ V/m² where it is small.", "Where the asymmetry is near 1, Vzz's sign and axis say little."]}, "run_times": {"this_property": ["Our DFT code, r²SCAN single point with electric field gradients (13 atoms, 1,029 k-points): 17 s on 16 vCPUs (AMD EPYC).", "Our DFT code, r²SCAN single point with electric field gradients (13 atoms, 500 k-points): 31 s on 4 vCPUs (AMD EPYC).", "Our DFT code, r²SCAN single point (13 atoms, 500 k-points): 38 s on 4 vCPUs (AMD EPYC).", "Together these used 9.1 vCPU-minutes."]}}